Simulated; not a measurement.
{"formula": "Cr3Mn5", "space_group": "Cmmm", "property": "Bader charges", "method": {"name": "r²SCAN, with Bader's analysis of the density", "program": "our DFT code", "known_error": "In our tests on over 100 crystals, our DFT code's and VASP's mean charges of an element differed by 0.01 e in the median, and by about 0.3 e at most, in perchlorates, where our DFT code's match a calculation with all the electrons."}, "notes": ["Sites are numbered by element in the order of the structure's list, and are given only where an element's atoms differ by 0.05 e or more.", "A Bader charge is not an oxidation state: in a salt it's usually smaller, and in an alloy it also counts how the atoms share the space.", "Our own script averages the atoms' charges, and gives any maximum of the density on a bond between two like atoms of a non-metal or metalloid to those atoms.", "Electrons between the atoms, as in an electride, count as an atom's unless the density has a maximum there.", "The remaining notes are on the crystal's structure and ground state.", "r²SCAN puts the magnetic metals Cr, Fe and Co too low in energy beside many of their compounds, so one that has been made can seem unstable, most of all where that element is among its competing phases.", "r²SCAN can give a metal moments that are too large, or that the real one lacks, and can choose the wrong order.", "r²SCAN's large moments on Cr or Mn made several metals' volumes over 5% too large in our tests."], "caution": "The crystal's structure or ground state is in some doubt; see the notes after the results.", "structure": {"cell": {"a": 6.038, "b": 8.736, "c": 4.364}, "sites": [["Cr", "2a", 0, 0, 0], ["Cr", "4j", 0, 0.2471, 0.5], ["Mn", "2b", 0.5, 0, 0], ["Mn", "4e", 0.25, 0.25, 0], ["Mn", "4h", 0.2511, 0, 0.5]], "relaxed_in": "r²SCAN", "starting_structure": "a calculated one from the Alexandria database"}, "values": {"mean_charges_e": {"Cr": 0.13, "Mn": -0.08}, "charges_of_unlike_sites_e": {"Mn1": 0.12, "Mn2": -0.13, "Mn3": -0.13}, "mean_basin_volumes_Å3": {"Cr": 14.0, "Mn": 14.6}}, "ground_state": {"method": "r²SCAN", "program": "our DFT code", "energy_above_hull_meV_per_atom": 17, "magnetic_order": "ferrimagnetic", "kind_of_order_is_decided_in_this_method": false}, "notes_on_the_results": {"notes": ["The remaining notes are on the crystal's structure and ground state.", "The magnetic order is undecided, since the lowest states are too close to rank with confidence."]}, "run_times": {"this_property": ["Our DFT code, r²SCAN single point with Bader charges (8 atoms, 768 k-points, spin-polarised): 69 s on 16 vCPUs (Intel Xeon)."]}}